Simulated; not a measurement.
{"formula": "ZnGaPS", "space_group": "R3m", "property": "surface energy and band edges", "of": {"face": "(0 1 -1 5)", "terminations": ["Ga, with P at 0.34 Å beneath it as cut", "S, with Zn at 0.27 Å beneath it as cut"]}, "method": {"name": "r²SCAN on a slab", "program": "dft"}, "notes": ["The cut breaks 3.1 Ga–P (2.34 Å), 3.1 Zn–P (2.34 Å) and 3.1 Zn–S (2.37 Å) bonds per nm², for the two new faces together.", "The slab's two sides differ, so its energy and stress are their means, and any pair of numbers is in the order of the terminations.", "The slab is bare and stoichiometric. A learned potential (PET-OMat) chose its cut.", "The remaining notes are on the crystal's structure and ground state.", "The gap in r²SCAN is typically 20 to 30% too narrow, by our tests."], "caution": "Some of these results are doubtful; see the notes after them.", "values": {"mean_surface_energy_J_per_m2": null, "ionisation_energy_eV": null, "electron_affinity_eV": null}, "structure": {"cell": {"a": 3.834, "c": 18.836}, "sites": [["Zn", "3a", 0, 0, 0], ["Ga", "3a", 0, 0, 0.4972], ["P", "3a", 0, 0, 0.1242], ["S", "3a", 0, 0, 0.6218]], "relaxed_in": "r²SCAN", "starting_structure": "a calculated one from the Materials Project", "slab": {"atoms": 36, "thickness_A": 22.4, "surface_cell": {"a": 3.83, "b": 8.59, "gamma": 77.1}}}, "ground_state": {"method": "r²SCAN", "program": "dft", "energy_above_hull_meV_per_atom": 25, "magnetic_order": "none"}, "notes_on_the_results": {"notes": ["As cut, the slab has an electric field inside, from a polar cut or from charge that passes between its sides, and it wasn't relaxed. Another termination of this face needn't have one. Such a field tilts a slab's levels, and makes its energy depend on its thickness. So its figures are unreliable, and none is given as a value."], "on_the_method": {"known_error": "None applies, since it gives no value."}}, "run_times": {"this_property": ["The learned potential PET-OMat, first guess at the structure, which DFT may not use (4 atoms): 8 s on 4 vCPUs (Intel Xeon).", "The learned potential PET-OMat, screening and relaxations of candidate slabs, 5 runs (at most 128 atoms): from 33 s (1 face) to 2.8 min (12 faces) on 16 vCPUs (AMD EPYC), summing to 6.6 min.", "r²SCAN relaxation in a fixed cell, 2 runs (9 k-points, cell with vacuum): 16 s (28 atoms, 4 steps) and 22 s (40 atoms, 5 steps) on 16 vCPUs (AMD EPYC).", "r²SCAN single point, 7 runs: from 7 s (4 atoms, 180 k-points) to 60 s (4 atoms, 2,700 k-points) on 4 vCPUs (AMD EPYC), summing to 2.7 min.", "r²SCAN single point, 14 runs: from 18 s (36 atoms, 18 k-points, cell with vacuum) to 3.1 min (56 atoms, 64 k-points, cell with vacuum) on 16 vCPUs (AMD EPYC), summing to 13 min.", "r²SCAN single point, 3 runs (4 atoms): from 4 s (208 k-points) to 64 s (2,835 k-points) on 4 vCPUs, summing to 73 s.", "r²SCAN single point with band energies (40 atoms, 16 k-points, bands at 20 k-points, cell with vacuum): 42 s on 16 vCPUs (AMD EPYC).", "r²SCAN single point with band energies (4 atoms, 108 k-points, bands at 1 k-point): 4 s on 4 vCPUs (AMD EPYC).", "HSE06 single point, 2 runs: 5 s (4 atoms, 108 k-points) and 23 s (28 atoms, 4 k-points, cell with vacuum) on 16 vCPUs (AMD EPYC).", "Together these used 6.1 vCPU-hours.", "These runs were for 7 cuts of its faces together."]}}